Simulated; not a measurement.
{"formula": "Ta3MnFe2", "space_group": "Cmmm", "property": "plasma frequency and Fermi velocity", "method": {"name": "r²SCAN", "program": "The DFT code and BoltzTraP2 26.3.1", "known_error": "In our tests on 28 metals, its plasma frequencies missed the measured ones by 13% in the median and were mostly too high, most of all in the magnets Fe and FeSn, at 1.7 and 2.6 times the measured."}, "notes": ["BoltzTraP2 interpolated the bands from 1296 irreducible k-points. The sums over the Fermi surface are at 300 K, without spin–orbit coupling. The plasma frequency is Drude's, unscreened. All electrons are taken to have one mean free path λ, which isn't calculated. Correlations that make electrons heavier are left out.", "These are the figures of the magnetic order that is given, and can change much with that order.", "The remaining notes are on the crystal's structure and ground state.", "r²SCAN puts the magnetic metals Cr, Fe and Co too low in energy beside many of their compounds, so one that has been made can seem unstable, most of all where that element is among its competing phases.", "r²SCAN can give a metal moments that are too large, or that the real one lacks, and can choose the wrong order."], "values": {"plasma_frequency_eV": 3.85, "rms_fermi_velocity_1e5_m_per_s": 3.79, "resistivity_times_mean_free_path_1e-16_ohm_m2": 14.2, "lowest_plasma_frequency_eV": 3.65, "highest_plasma_frequency_eV": 3.96, "resistivity_times_mean_free_path_along_best_axis_1e-16_ohm_m2": 13.1, "resistivity_times_mean_free_path_along_worst_axis_1e-16_ohm_m2": 16.1, "spin_polarisation_of_current_percent": 5}, "structure": {"cell": {"a": 4.328, "b": 12.975, "c": 6.089}, "sites": [["Ta", "4k", 0, 0, 0.2496], ["Ta", "8n", 0, 0.333, 0.2491], ["Mn", "4i", 0, 0.167, 0], ["Fe", "2b", 0.5, 0, 0], ["Fe", "2c", 0.5, 0, 0.5], ["Fe", "4j", 0, 0.1668, 0.5]], "relaxed_in": "r²SCAN", "starting_structure": "a calculated one from the Alexandria database"}, "ground_state": {"method": "r²SCAN", "program": "dft", "energy_above_hull_meV_per_atom": 44, "magnetic_order": "ferromagnetic"}, "notes_on_the_results": {"notes": ["The plasma frequency is 3.96 eV along c, 3.92 along a and 3.65 along b, with a root mean square of 3.85.", "The resistivity times λ is 13.1 × 10⁻¹⁶ Ω m² along c, 13.8 along a and 16.1 along b, with a harmonic mean of 14.2.", "The mean plasma frequency is 2.79 eV for the majority spin and 2.65 eV for the minority spin, which add in squares. In these sums the two spins have 0.46 and 0.10 states per eV and atom, with root-mean-square velocities of 3.05 and 6.04 × 10⁵ m/s. With one relaxation time, the current's spin polarisation is 5%, in favour of the majority spin."]}, "run_times": {"this_property": ["r²SCAN single point with band energies, 10 runs (12 atoms, 560 k-points, spin-polarised): from 18 s (bands at 88 k-points) to 45 s (bands at 320 k-points) on 16 vCPUs, summing to 4.6 min.", "BoltzTraP2, band interpolation and Boltzmann transport, 4 runs (12 atoms): from 9 s (18 bands, 88 irreducible k-points) to 23 s (20 bands, 1,296 irreducible k-points) on 4 vCPUs (AMD EPYC), summing to 51 s.", "Together these used 77 vCPU-minutes."]}}